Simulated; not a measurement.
{"material": "amorphous Ge₃₇As₂₆Ga₆S₃₁", "nominal_atomic_percent": {"As": 26.0, "Ga": 6.0, "Ge": 37.0, "S": 31.0}, "how_its_cells_were_made": "A learned potential (a NEP) cooled 6 melts of about 100 atoms (starting temperature 1200 K) at 0.7 K/ps, under 0.3 GPa, and another, PET-MAD, annealed them. VASP, in r²SCAN+rVV10 without spin, then relaxed each glass's atoms and volume at 0 K. The melts were cooled under a load, which was chosen to bring six trial glasses near their measured densities. So fast a quench leaves more disorder than a real glass has, and the composition may really crystallise or unmix.", "cell": "Number 3 of 6. One cell's values scatter about the glass's.", "atoms_in_the_cell": {"As": 26, "Ga": 6, "Ge": 37, "S": 31}, "structure": {"method": "A learned potential's quench, last relaxed in r²SCAN+rVV10 by our DFT code.", "cubic_cell_side_angstrom": 13.399, "positions_angstrom": {"As": [[12.83, 8.44, 12.63], [7.79, 6.64, 3.99], [7.03, 12.47, 7.18], [4.56, 1.94, 8.66], [11.09, 8.97, 5.55], [4.38, 1.94, 2.92], [0.89, 3.39, 7.28], [7.35, 1.58, 0.31], [8.42, 1.2, 2.45], [5.9, 13.01, 0.15], [5.93, 10.85, 5.61], [7.43, 4.63, 2.59], [3.47, 11.25, 2.93], [13.04, 10.06, 6.45], [4.83, 8.78, 7.35], [8.7, 5.34, 10.02], [7.55, 11.1, 0.01], [7.24, 5.38, 8.01], [2.35, 3.38, 5.3], [3.27, 1.11, 4.94], [3.01, 9.08, 10.68], [7.18, 12.35, 3.9], [9.79, 5.64, 6.4], [12.91, 10.89, 12.12], [10.32, 6.6, 8.63], [9.82, 11.92, 13.1]], "Ga": [[3.22, 4.48, 11.23], [9.57, 3.06, 9.75], [7.76, 8.78, 11.92], [0.6, 3.61, 3.41], [7.35, 0.36, 10.23], [11.39, 0.64, 7.56]], "Ge": [[6.65, 7.72, 8.69], [1.29, 7.49, 11.32], [5.92, 3.46, 4.17], [12.12, 1.29, 1.34], [5.22, 9.59, 2.43], [0.85, 8.61, 1.4], [11.63, 4.03, 6.64], [10.85, 2.57, 4.81], [12.67, 11.52, 9.69], [10.27, 13.14, 1.76], [9.29, 10.41, 6.74], [2.58, 9.35, 8.28], [9.51, 3.37, 2.83], [8.88, 0.53, 12.1], [8.96, 8.7, 8.61], [2.09, 1.81, 8.84], [12.1, 3.4, 13.36], [5.23, 12.98, 2.54], [2.13, 1.14, 1.28], [4.95, 6.58, 0.02], [5.33, 1.71, 11.12], [5.49, 7.42, 3.54], [5.35, 0.92, 6.48], [12.2, 6.41, 5.89], [5.04, 4.27, 8.07], [2.66, 10.21, 0.79], [3.18, 1.14, 12.25], [8.51, 8.23, 2.22], [1.61, 6.48, 2.78], [4.38, 4.71, 5.71], [7.48, 10.46, 2.38], [4.23, 7.18, 5.59], [0.98, 7.94, 6.74], [11.39, 9.85, 3.29], [1.11, 12.86, 8.52], [1.5, 5.74, 8.09], [1.94, 10.92, 11.93]], "S": [[6.35, 11.94, 9.25], [10.69, 8.39, 1.76], [0.01, 0.13, 6.65], [10.77, 12.59, 9.21], [2.74, 11.56, 7.63], [10.44, 2.08, 11.67], [8.09, 1.77, 8.68], [7.71, 7.34, 0.32], [12.57, 9.54, 8.62], [1.76, 2.66, 11.0], [11.59, 2.79, 8.58], [0.3, 13.39, 0.48], [3.53, 5.63, 9.23], [9.96, 0.82, 5.82], [10.65, 4.56, 1.33], [1.37, 3.43, 1.31], [2.24, 7.95, 4.77], [4.61, 9.07, 0.27], [2.99, 12.65, 11.01], [12.86, 5.63, 3.71], [12.73, 1.7, 3.65], [9.52, 9.36, 10.72], [7.59, 9.31, 5.52], [0.22, 6.07, 9.93], [2.38, 6.01, 12.71], [6.03, 7.86, 10.83], [5.35, 3.92, 11.69], [4.42, 5.93, 2.25], [6.97, 2.3, 5.75], [10.45, 11.82, 3.59], [0.09, 10.27, 2.77]]}}, "density": {"method": "The volume that VASP's r²SCAN+rVV10 gave after the learned potential's quench.", "known_error": "It was about 4% under the measured density in 32 chalcogenide glasses and films.", "g_per_cm3": 4.17}, "thermal_conductivity": {"method": "Calculated by the harmonic theory of Allen and Feldman, in r²SCAN+rVV10 without spin, by our plane-wave PAW DFT code. That relaxed the cell's atoms again at its volume, to 0.003 eV/Å, and found its force constants by perturbation theory, at 420 eV and Γ. They were interpolated to 4×4×4 wavevectors. The long-ranged forces of the Born charges are left out in this cell, and the levels there are smeared by 0.05 eV. A mode's diffusivity sums its couplings to the others by the heat flux, and we gave that sum's delta function a Gaussian's standard deviation of 0.56 meV, which is four spacings of the lower half of the modes. The modes have Bose–Einstein statistics, and the structure is frozen at every temperature. Anharmonicity, the long free paths of sound waves, any electrons' heat and a film's interfaces are left out.", "known_error": "It usually reads low, and it failed its check on changes. For about 35 chalcogenide glasses and films at room temperature, it gave a median of about 0.75 of the measured value, and 0.6 to 1.15 for eight in ten. Most bulk selenides read about 0.7, as did Ge₂Sb₂Te₅, the best-measured film, while one laboratory's films and two Te-rich glasses mostly read high. It followed the changes among bulk Ge–Ga–Se glasses, but among like tellurides it did worse than assuming none. Other temperatures are unchecked, and many such glasses soften or crystallise below 600 K.", "at_300_k_w_per_m_k": 0.253, "along_x_y_and_z_at_300_k_w_per_m_k": [0.232, 0.255, 0.271], "by_temperature_w_per_m_k": {"100 K": 0.215, "150 K": 0.236, "200 K": 0.245, "250 K": 0.25, "300 K": 0.253, "400 K": 0.256, "500 K": 0.257, "600 K": 0.258}, "notes_on_the_results": {"cautions": ["Its response to a field was very uneven, or off by over 10% by the program's estimate, so it was run again without the field."]}}, "run_times": ["r²SCAN+rVV10 relaxation, perturbation theory with a field and Allen–Feldman sums in our DFT code (100 atoms): 936 s on 16 vCPUs (AMD EPYC).", "r²SCAN+rVV10 relaxation, perturbation theory and Allen–Feldman sums in our DFT code (100 atoms): 820 s on 16 vCPUs (AMD EPYC)."]}